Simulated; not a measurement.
{"formula": "CaCuGe3", "space_group": "C2/m", "property": "plasma frequency and Fermi velocity", "method": {"name": "r²SCAN", "program": "The DFT code and BoltzTraP2 26.3.1", "known_error": "In our tests on 28 metals, its plasma frequencies missed the measured ones by 13% in the median and were mostly too high, most of all in the magnets Fe and FeSn, at 1.7 and 2.6 times the measured."}, "notes": ["BoltzTraP2 interpolated the bands from 5888 irreducible k-points. The sums over the Fermi surface are at 300 K, without spin–orbit coupling. The plasma frequency is Drude's, unscreened. All electrons are taken to have one mean free path λ, which isn't calculated. Correlations that make electrons heavier are left out."], "structure": {"cell": {"a": 21.944, "b": 4.202, "c": 4.165, "beta": 90.14}, "sites": [["Ca", "4i", 0.0819, 0, 0.2532], ["Cu", "4i", 0.3618, 0, 0.2728], ["Ge", "4i", 0.1947, 0, 0.8047], ["Ge", "4i", 0.3065, 0, 0.7608], ["Ge", "4i", 0.4689, 0, 0.2499]], "relaxed_in": "r²SCAN", "starting_structure": "a calculated one from the Alexandria database"}, "values": {"plasma_frequency_eV": 4.41, "rms_fermi_velocity_1e5_m_per_s": 7.38, "resistivity_times_mean_free_path_1e-16_ohm_m2": 19.8, "lowest_plasma_frequency_eV": 2.46, "highest_plasma_frequency_eV": 5.33, "resistivity_times_mean_free_path_along_best_axis_1e-16_ohm_m2": 14.2, "resistivity_times_mean_free_path_along_worst_axis_1e-16_ohm_m2": 54.8}, "ground_state": {"method": "r²SCAN", "program": "dft", "energy_above_hull_meV_per_atom": 64, "magnetic_order": "none"}, "notes_on_the_results": {"notes": ["The plasma frequency is 5.33 eV along b, 4.89 at 6° from c and 2.46 at 6° from the normal to the bc plane, with a root mean square of 4.41. On their own k-mesh, these sums have 0.26 states per eV and atom at the Fermi level.", "The resistivity times λ is 14.2 × 10⁻¹⁶ Ω m² along b, 16.0 at 7° from c and 54.8 at 7° from the normal to the bc plane, with a harmonic mean of 19.8."]}, "run_times": {"this_property": ["r²SCAN single point with band energies, 13 runs (10 atoms, 240 k-points): from 22 s (bands at 121 k-points) to 95 s (bands at 1,472 k-points) on 16 vCPUs (Intel Xeon), summing to 11 min.", "BoltzTraP2, band interpolation and Boltzmann transport, 4 runs (10 atoms, 4 bands): from 4 s (121 irreducible k-points) to 19 s (2,087 irreducible k-points) on 4 vCPUs (Intel Xeon), summing to 32 s.", "BoltzTraP2, band interpolation and Boltzmann transport (10 atoms, 4 bands, 5,888 irreducible k-points): 73 s on 32 vCPUs (AMD EPYC).", "Together these used 3.6 vCPU-hours."]}}